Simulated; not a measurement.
{"formula": "Cs3Ag2MnBr9", "space_group": "P-3m1", "property": "magnetic ground state among collinear orders", "method": {"name": "r²SCAN+U+rVV10 (U = 1.7 eV on Mn)", "program": "dft", "known_error": "On oxides and halides with a U in our tests, it told rightly whether a magnet has a net moment or is an antiferromagnet in 158 of 184, missed measured ordered moments by 0.3 μB on average, and gave an order to 10 of 11 that really have none. Its competing phases and elements may have used any of our builds. Put on one zero, their energies agreed within 0.13 meV per atom in nine of ten, but about one magnetic run in fifty ended in another state."}, "notes": ["The moments are spins alone, and a site's is that within a sphere whose radius is about 0.4 of its atom's shortest bond.", "A label such as Br2 counts that element's sites, in the structure's order."], "caution": "Some of these results are doubtful; see the notes after them.", "values": {"magnetic_order": "antiferromagnetic", "kind_of_order_is_decided_in_this_method": true, "net_moment_μB_per_formula_unit": 0.0, "site_moments_μB": {"Ag": [0.09, -0.09], "Mn": [4.35, -4.35], "Br2": [0.04, -0.04]}, "list_of_orders": [{"order": "the ground state's order (spins opposed in none of the Mn–Mn pairs at 7.58 Å and all at 9.33 Å)", "energy_meV_per_magnetic_atom": -61}, {"order": "spins opposed in 2/3 of the Mn–Mn pairs at 7.58 Å and none at 9.33 Å", "energy_meV_per_magnetic_atom": -37}, {"order": "spins opposed in 2/3 of the Mn–Mn pairs at 7.58 Å and all at 9.33 Å", "energy_meV_per_magnetic_atom": -2.1}, {"order": "parallel spins", "energy_meV_per_magnetic_atom": 0}]}, "structure": {"cell": {"a": 7.577, "c": 9.331}, "sites": [["Cs", "1a", 0, 0, 0], ["Cs", "2d", "1/3", "2/3", 0.333], ["Ag", "2d", "1/3", "2/3", 0.834], ["Mn", "1b", 0, 0, 0.5], ["Br", "3e", 0.5, 0, 0], ["Br", "6i", 0.1634, 0.8366, 0.6626]], "relaxed_in": "r²SCAN+U+rVV10 (U = 1.7 eV on Mn)", "starting_structure": "a calculated one from the Alexandria database"}, "ground_state": {"method": "r²SCAN+U+rVV10", "program": "dft", "energy_above_hull_meV_per_atom": 16}, "notes_on_the_results": {"notes": ["By their coarse meshes of k-points, the list's energies can be several meV off.", "Spins are parallel out to 7.58 Å, and opposed in all of the Mn–Mn pairs at 9.33 Å and in all at 12.02 Å. The spins form alternating (001) layers, 9.3 Å apart. With its spins parallel, the net moment is 4.32 μB per formula unit, which counts the spin outside the spheres too.", "This is the lowest state found from eight collinear starts. The list's distances and energies, per Mn, are from rougher runs with fewer k-points, on the structure relaxed from parallel spins. With the full k-points, and relaxed only where that promised a gain, this state lies 54 meV per Mn below parallel spins. Relaxing this order promised next to no gain, so its structure is the one to which the parallel start relaxed.", "The electrons with a U may settle in several states, and this is the lowest that a search found in this cell.", "The ground state's Fermi level lies about 0.5 eV below a gap of about 2.2 eV, with 4 holes between them for every 30 atoms.", "The crystal comes out as a metal with its U, which suits insulators: a U favours moments, and an order of charges or orbitals that would open a gap can be missed."]}}